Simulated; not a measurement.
{"formula": "Cs3Co2Cl8", "space_group": "R-3m", "property": "magnetic ground state among collinear orders", "method": {"name": "r²SCAN+U+rVV10 (U = 2.3 eV on Co)", "program": "dft", "known_error": "On oxides and halides with a U in our tests, it told rightly whether a magnet has a net moment or is an antiferromagnet in 158 of 184, missed measured ordered moments by 0.3 μB on average, and gave an order to 10 of 11 that really have none. Its competing phases and elements may have used any of our builds. Put on one zero, their energies agreed within 0.13 meV per atom in nine of ten, but about one magnetic run in fifty ended in another state."}, "notes": ["The moments are spins alone, and a site's is that within a sphere whose radius is about 0.4 of its atom's shortest bond.", "A label such as Cl1 counts that element's sites, in the structure's order."], "caution": "Some of these results are doubtful; see the notes after them.", "structure": {"cell": {"a": 7.139, "c": 27.838}, "sites": [["Cs", "3a", 0, 0, 0], ["Cs", "6c", 0, 0, 0.2079], ["Co", "6c", 0, 0, 0.4093], ["Cl", "6c", 0, 0, 0.3297], ["Cl", "18h", 0.1681, 0.8319, 0.5626]], "relaxed_in": "r²SCAN+U+rVV10 (U = 2.3 eV on Co)", "starting_structure": "a calculated one from the Alexandria database"}, "values": {"magnetic_order": "antiferromagnetic", "kind_of_order_is_decided_in_this_method": false, "net_moment_μB_per_formula_unit": 0.0, "site_moments_μB": {"Co": [2.72, -2.72], "Cl1": [0.11, -0.11], "Cl2": [0.11, -0.11]}, "list_of_orders": [{"order": "the ground state's order (spins opposed in none of the Co–Co pairs at 5.05 Å, 2/3 at 5.91 Å and none at 7.10 Å)", "energy_meV_per_magnetic_atom": -1.3}, {"order": "spins opposed in none of the Co–Co pairs at 5.05 Å, 1/3 at 5.91 Å and none at 7.10 Å", "energy_meV_per_magnetic_atom": -1.0}, {"order": "parallel spins", "energy_meV_per_magnetic_atom": 0}, {"order": "spins opposed in none of the Co–Co pairs at 5.05 Å, 1/3 at 5.91 Å and all at 7.10 Å", "energy_meV_per_magnetic_atom": 0.3}, {"order": "spins opposed in all of the Co–Co pairs at 5.05 Å, 2/3 at 5.91 Å and none at 7.10 Å", "energy_meV_per_magnetic_atom": 5.9}]}, "ground_state": {"method": "r²SCAN+U+rVV10", "program": "dft", "energy_above_hull_meV_per_atom": 46}, "notes_on_the_results": {"notes": ["By their coarse meshes of k-points, the list's energies can be several meV off.", "The magnetic order is undecided, since the lowest states are too close to rank with confidence. One of them has a net moment of 7.0 μB per formula unit, and the values are for another. Spins are parallel out to 5.05 Å, and opposed in 2/3 of the Co–Co pairs at 5.91 Å and in 2/3 at 7.14 Å. The spins form alternating (110) layers, 3.6 Å apart.", "This is the lowest state found from 14 collinear starts. The list's distances and energies, per Co, are from rougher runs with fewer k-points, on the structure relaxed from parallel spins. With the full k-points, and relaxed only where that promised a gain, this state lies 1.3 meV per Co below parallel spins. Relaxing this order promised next to no gain, so its structure is the one to which the parallel start relaxed. The list leaves out further states, from +0.5 up.", "In its magnetic order, a distortion strains the crystal by up to 0.6% and shifts atoms by up to 0.02 Å, which is averaged out in the structure that is given.", "The electrons with a U may settle in several states, and this is the lowest that a search found in this cell. A run that starts from free atoms' orbitals, with high parallel spins, ends instead in another metallic state. That lies 7 meV per atom above the lowest state that a search of the orbitals finds, with both on a starting guess that a learned potential had relaxed and DFT hadn't.", "The crystal comes out as a metal with its U, which suits insulators: a U favours moments, and an order of charges or orbitals that would open a gap can be missed."]}}